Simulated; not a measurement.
{"formula": "C9H8N2S", "space_group": "P4_3", "property": "Bader charges", "method": {"name": "r²SCAN+rVV10, with Bader's analysis of the density", "program": "our DFT code", "known_error": "In our tests on over 100 crystals, our DFT code's and VASP's mean charges of an element differed by 0.01 e in the median, and by about 0.3 e at most, in perchlorates, where our DFT code's match a calculation with all the electrons."}, "notes": ["Sites are numbered by element in the order of the structure's list, and are given only where an element's atoms differ by 0.05 e or more.", "A Bader charge is not an oxidation state: in a salt it's usually smaller, and in an alloy it also counts how the atoms share the space.", "Our own script averages the atoms' charges, and gives any maximum of the density on a bond between two like atoms of a non-metal or metalloid to those atoms.", "The remaining notes are on the crystal's structure and ground state.", "In a crystal of molecules, the gap in r²SCAN+rVV10 was typically 35 to 45% narrower than by G₀W₀ in our tests."], "values": {"mean_charges_e": {"C": 0.12, "H": 0.17, "N": -1.31, "S": 0.21}, "charges_of_unlike_sites_e": {"C1": -0.05, "C2": -0.04, "C3": -0.04, "C4": -0.05, "C5": -0.01, "C6": -0.04, "C7": 0.46, "C8": -0.27, "C9": 1.1, "H1": 0.06, "H2": 0.05, "H3": 0.07, "H4": 0.05, "H5": 0.12, "H6": 0.05, "H7": 0.5, "H8": 0.45}, "mean_basin_volumes_Å3": {"C": 10.5, "H": 5.5, "N": 15.6, "S": 25.0}}, "structure": {"cell": {"a": 11.83, "c": 5.66}, "sites": [["C", "4a", -0.0031, 0.3384, 0.0079], ["C", "4a", 0.0026, 0.2108, 0.5964], ["C", "4a", 0.0764, 0.8143, 0.2707], ["C", "4a", 0.079, 0.7496, 0.4764], ["C", "4a", 0.077, 0.3645, 0.8336], ["C", "4a", 0.0782, 0.2995, 0.6266], ["C", "4a", 0.1566, 0.4578, 0.8677], ["C", "4a", 0.1682, 0.5182, 0.0718], ["C", "4a", 0.2927, 0.5751, 0.75], ["H", "4a", 0.0074, 0.612, 0.6687], ["H", "4a", 0.0048, 0.1612, 0.4352], ["H", "4a", 0.1357, 0.8829, 0.2459], ["H", "4a", 0.1404, 0.7678, 0.6136], ["H", "4a", 0.1246, 0.5095, 0.2381], ["H", "4a", 0.139, 0.3191, 0.4892], ["H", "4a", 0.307, 0.414, 0.4332], ["H", "4a", 0.3746, 0.6082, 0.4405], ["N", "4a", 0.2276, 0.4907, 0.6853], ["N", "4a", 0.3697, 0.6267, 0.614], ["S", "4a", 0.2696, 0.6214, 0.0402]], "relaxed_in": "r²SCAN+rVV10", "starting_structure": "a measured one from the Crystallography Open Database"}, "ground_state": {"method": "r²SCAN+rVV10", "program": "our DFT code", "energy_above_hull_meV_per_atom": 196, "magnetic_order": "none"}, "notes_on_the_results": {"notes": ["The remaining notes are on the crystal's structure and ground state.", "Its volume ends 6% smaller than in the measured structure from which it began. The calculation leaves out thermal and zero-point expansion."]}, "run_times": {"this_property": ["Our DFT code, r²SCAN+rVV10 single point with Bader charges (80 atoms, 72 k-points): 33 s on 16 vCPUs (AMD EPYC)."]}}